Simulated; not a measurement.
{"formula": "C6H16MgO8", "space_group": "P2_1/c", "property": "band gap", "method": {"name": "HSE06, without phonons or spin–orbit coupling, but for the values that name the coupling", "program": "dft"}, "values": {"band_gap_eV": 7.25, "gap_type": "direct", "valence_top_at": "Γ", "conduction_bottom_at": "Γ", "least_direct_gap_eV": 7.25, "band_gap_with_spin_orbit_eV": 7.25}, "structure": {"cell": {"a": 4.682, "b": 9.566, "c": 11.75, "beta": 99.72}, "sites": [["Mg", "2a", 0, 0, 0], ["H", "4e", 0.1261, 0.1967, 0.8785], ["H", "4e", 0.1859, 0.6922, 0.3532], ["H", "4e", 0.2213, 0.0558, 0.4281], ["H", "4e", 0.2735, 0.6168, 0.9769], ["H", "4e", 0.3336, 0.1517, 0.6363], ["H", "4e", 0.4135, 0.1794, 0.9752], ["H", "4e", 0.345, 0.5254, 0.1771], ["H", "4e", 0.4052, 0.5649, 0.3743], ["C", "4e", 0.2971, 0.5957, 0.7402], ["C", "4e", 0.3863, 0.5253, 0.9502], ["C", "4e", 0.4779, 0.0615, 0.6557], ["O", "4e", 0.11, 0.6883, 0.7484], ["O", "4e", 0.203, 0.1802, 0.9613], ["O", "4e", 0.2585, 0.617, 0.4088], ["O", "4e", 0.3035, 0.5279, 0.6475]], "relaxed_in": "r²SCAN+rVV10", "starting_structure": "a measured one from the Crystallography Open Database"}, "ground_state": {"method": "r²SCAN+rVV10", "program": "dft", "energy_above_hull_meV_per_atom": 50, "band_gap_eV": 5.97, "magnetic_order": "none"}, "notes_on_the_results": {"notes": ["Spin–orbit coupling doesn't change the gap in r²SCAN on this structure, and so is taken not to change HSE06's.", "The remaining notes are on the crystal's structure and ground state.", "Its volume ends 6% smaller than in the measured structure from which it began. The calculation leaves out thermal and zero-point expansion."], "on_the_method": {"known_error": "In our tests on 19 crystals other than halides to which it gave over 6 eV, HSE06 missed the measured gap, mostly an edge of absorption, by 0.65 eV on average, and was usually too narrow."}}, "run_times": {"this_property": ["HSE06 single point with band energies (62 atoms, 12 k-points, bands at 7 k-points): 49 s on 16 vCPUs (AMD EPYC).", "r²SCAN single point, 2 runs (62 atoms): 6 s (20 k-points) and 19 s (84 k-points) on 16 vCPUs (AMD EPYC).", "r²SCAN single point with band energies, 2 runs (62 atoms, 20 k-points): 12 s (bands at 30 k-points) and 21 s (bands at 76 k-points) on 16 vCPUs (AMD EPYC).", "r²SCAN+SOC single point with band energies (62 atoms, 20 k-points, with a search for the band edges over many further k-points): 35 s on 16 vCPUs (AMD EPYC).", "Together these used 38 vCPU-minutes.", "Of these, the runs added for a study of the band edges with spin–orbit coupling (methods run: r²SCAN, r²SCAN+SOC) used 25 vCPU-minutes.", "A calculation may also rest on runs that weren't added for it."]}}